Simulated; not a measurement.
{"formula": "SrMnO4", "space_group": "P2_1/c", "property": "effective masses", "method": {"name": "r²SCAN+U without spin–orbit coupling or phonons, as the bare bands' conductivity masses, averaged over each edge's carriers at 300 K", "program": "The DFT code and BoltzTraP2 26.3.1"}, "notes": ["A carrier's mass is the harmonic mean over directions.", "The distance to the next band is the least at one k-point, among the states within 0.1 eV of the edge.", "A density-of-states mass is that of one band with both spins which would hold as many carriers.", "The moments are held in their order, which a real crystal may have lost at 300 K. Another order, even of nearly the same energy, can halve or double a heavy mass.", "These masses can depend strongly on the U, and with the same U two codes differed by a quarter in one of our tests. Real carriers in such a crystal may hop as small polarons, which are left out.", "Coordinates of k are in the reciprocal axes of the conventional cell.", "The remaining notes are on the crystal's structure and ground state.", "In our tests on oxides, the gap in r²SCAN with a U missed measured ones by 0.5 eV on average, and was about as often too wide as too narrow.", "r²SCAN+U can choose the wrong magnetic order, or give one to a crystal that really has none."], "caution": "Some of these results are doubtful; see the notes after them.", "values": {"electron_mass_mₑ": 6.2, "electron_masses_by_direction_mₑ": {"at 11° from the normal to the ab plane": 4.0, "along b": 6.0, "at 11° from a": 14}, "electron_density_of_states_mass_mₑ": 7.1, "effective_density_of_conduction_states_at_300_K_per_cm3": 4.7e+20, "conduction_bottom_at": "near k = (0.5, 0.32, 0)", "distance_to_the_next_conduction_band_of_its_spin_eV": 0.0, "distance_to_the_conduction_bottom_of_the_other_spin_eV": 1.0, "hole_mass_mₑ": 3.6, "hole_masses_by_direction_mₑ": {"along a": 1.7, "normal to the ab plane": 6.1, "along b": 12}, "hole_density_of_states_mass_mₑ": 4.1, "effective_density_of_valence_states_at_300_K_per_cm3": 2.1e+20, "valence_top_at": "near k = (0.5, 0.32, 0)", "distance_to_the_next_valence_band_of_its_spin_eV": 0.0, "distance_to_the_valence_top_of_the_other_spin_eV": 1.41}, "structure": {"cell": {"a": 6.722, "b": 7.374, "c": 8.569, "beta": 126.45}, "sites": [["Sr", "4e", 0.1721, 0.1577, 0.2729], ["Mn", "4e", 0.3101, 0.6651, 0.1975], ["O", "4e", 0.1143, 0.664, 0.6195], ["O", "4e", 0.2042, -0.0041, 0.7618], ["O", "4e", 0.3268, 0.6038, 0.0225], ["O", "4e", 0.4085, 0.2187, 0.1215]], "relaxed_in": "r²SCAN+U (U = 1.7 eV on Mn)", "starting_structure": "a guess, made by putting other elements into another crystal's structure, and relaxing or resizing it with learned potentials"}, "ground_state": {"method": "r²SCAN+U", "program": "dft", "energy_above_hull_meV_per_atom": 110, "magnetic_order": "ferromagnetic", "kind_of_order_is_decided_in_this_method": false}, "notes_on_the_results": {"notes": ["The gap of these bands, 0.25 eV, is well under HSE06's, 1.75, but HSE06 can overstate the gaps of such compounds, so either may be the nearer.", "The real crystal may be a metal, without these band edges.", "A check of the slopes at some points suggests that the interpolation makes the electrons about 7% too light.", "The remaining notes are on the crystal's structure and ground state.", "The magnetic order is undecided, since the lowest states are too close to rank with confidence.", "The gap depends on the order: in r²SCAN+U and on the same k-points, another state, with opposed spins and no net moment, has a gap that is 0.25 eV wider."], "on_the_method": {"known_error": "We have no test on magnets or on bands as narrow as its electrons' and holes', whose masses depend strongly on the functional and the U, and whose real carriers often hop as small polarons."}}, "run_times": {"this_property": ["r²SCAN+U single point with band energies, 6 runs (24 atoms, 128 k-points, spin-polarised): from 25 s (bands at 2 k-points) to 90 s (bands at 260 k-points) on 16 vCPUs (AMD EPYC), summing to 5.5 min.", "BoltzTraP2, band interpolation and Boltzmann transport (24 atoms, 8 bands, 560 irreducible k-points): 7 s on 4 vCPUs (AMD EPYC).", "Together these used 88 vCPU-minutes."]}}